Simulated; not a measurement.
{"formula": "Pd7B3", "space_group": "P6_3mc", "property": "plasma frequency and Fermi velocity", "method": {"name": "r²SCAN", "program": "The DFT code and BoltzTraP2 26.3.1", "known_error": "In our tests on 28 metals, its plasma frequencies missed the measured ones by 13% in the median and were mostly too high, most of all in the magnets Fe and FeSn, at 1.7 and 2.6 times the measured."}, "notes": ["BoltzTraP2 interpolated the bands from 462 irreducible k-points. The sums over the Fermi surface are at 300 K, without spin–orbit coupling. The plasma frequency is Drude's, unscreened. All electrons are taken to have one mean free path λ, which isn't calculated. Correlations that make electrons heavier are left out."], "values": {"plasma_frequency_eV": 3.3, "rms_fermi_velocity_1e5_m_per_s": 3.75, "resistivity_times_mean_free_path_1e-16_ohm_m2": 19.2, "lowest_plasma_frequency_eV": 2.64, "highest_plasma_frequency_eV": 4.32, "resistivity_times_mean_free_path_along_best_axis_1e-16_ohm_m2": 12.0, "resistivity_times_mean_free_path_along_worst_axis_1e-16_ohm_m2": 27.5}, "structure": {"cell": {"a": 7.639, "c": 4.879}, "sites": [["Pd", "2b", "1/3", "2/3", 0], ["Pd", "6c", 0.1235, 0.8765, 0.1655], ["Pd", "6c", 0.4543, 0.5457, 0.526], ["B", "6c", 0.1886, 0.8114, 0.7715]], "relaxed_in": "r²SCAN", "starting_structure": "a calculated one from the Alexandria database"}, "ground_state": {"method": "r²SCAN", "program": "dft", "energy_above_hull_meV_per_atom": 26, "magnetic_order": "none"}, "notes_on_the_results": {"notes": ["The plasma frequency is 2.64 eV in the ab plane and 4.32 along c, with a root mean square of 3.30. On their own k-mesh, these sums have 0.36 states per eV and atom at the Fermi level.", "The resistivity times λ is 27.5 × 10⁻¹⁶ Ω m² in the ab plane and 12.0 along c, with a harmonic mean of 19.2."]}, "run_times": {"this_property": ["r²SCAN single point with band energies, 7 runs (20 atoms, 200 k-points): from 18 s (bands at 42 k-points) to 75 s (bands at 462 k-points) on 16 vCPUs (AMD EPYC), summing to 5.7 min.", "BoltzTraP2, band interpolation and Boltzmann transport, 4 runs (20 atoms, 9 bands): from 5 s (96 irreducible k-points) to 6 s (462 irreducible k-points) on 4 vCPUs (AMD EPYC), summing to 22 s.", "Together these used 92 vCPU-minutes."]}}